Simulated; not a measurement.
{"formula": "CsYZnSe3", "space_group": "Cmcm", "property": "an insulator's gap by self-consistent GW, the same whatever the starting functional", "method": {"name": "QSGW, starting from the crystal as relaxed in r²SCAN+rVV10", "program": "VASP 6.6.1; our DFT code", "as_run": ["QSGW, by VASP on top of our DFT code's G₀W₀, on the structure that r²SCAN+rVV10 relaxed in our DFT code, without spin–orbit coupling or phonons. Starting from HSE06, the levels and orbitals are iterated in both G and the screening."], "by_quantity": ["band gap, least direct gap: QSGW"], "in_general": "Quasiparticle self-consistent GW iterates the levels and orbitals until they reproduce themselves, so it doesn't depend on the starting functional. Its screening lacks the attraction between electrons and holes and is too weak, so its gaps were 0.55 eV wider than measured ones on average over 154 crystals (Großmann and colleagues, 2025). Spin–orbit coupling and phonons, which both narrow gaps, are left out. Our DFT code calculates the first step and VASP the further cycles. Our own scripts extrapolate the first step in plane waves and k-points, add the cycles' change, corrected for their coarse mesh, and interpolate onto denser bands."}, "notes": ["QSGW, by VASP on top of our DFT code's G₀W₀, on the structure that r²SCAN+rVV10 relaxed in our DFT code, without spin–orbit coupling or phonons. Starting from HSE06, the levels and orbitals are iterated in both G and the screening."], "values": {"band_gap_by_QSGW_in_eV": 4.34, "least_direct_gap_by_QSGW_in_eV": 4.38}, "structure": {"cell": {"a": 4.129, "b": 15.784, "c": 10.908}, "sites": [["Cs", "4c", 0, 0.2589, 0.25], ["Y", "4a", 0, 0, 0], ["Zn", "4c", 0, 0.5409, 0.25], ["Se", "4c", 0, 0.946, 0.25], ["Se", "8f", 0, 0.3807, 0.5587]], "relaxed_in": "r²SCAN+rVV10", "starting_structure": "a measured one from the Crystallography Open Database"}, "notes_on_the_results": {"notes": ["Band gap by QSGW: 4.34 eV, indirect, from Γ to the zone-boundary point k = (0, 1, 0). The least direct gap is 4.38 eV, at Γ. Other k-points, in another valley or along a flat band, lie so near an edge in energy that whether the gap is direct is too close to tell. Taken at face value, the conduction band is 0.05 eV higher at Γ than at the zone-boundary point k = (0, 1, 0). Here k is in the reciprocal axes of the conventional cell.", "Between the two edge states HSE06 gives a gap of 3.05 eV, one step of GW from it gives 3.99 and QSGW gives 4.34."], "on_the_method": {"caveats": ["The numerical error is about ±0.09 eV, its largest part from the first step's extrapolations."], "uncertainty_of_the_calculation": {"band gap": "0.09 eV"}}}, "run_times": {"this_calculation": ["Our DFT code, G₀W₀@HSE06 quasiparticle energies with their ground state, 2 runs (12 atoms, 887 bands, 100 eV screening cutoff): 30 s (10 k-points) and 91 s (20 k-points) on 16 vCPUs (AMD EPYC).", "Our DFT code, G₀W₀@r²SCAN quasiparticle energies with their ground state, 2 runs (12 atoms, 4 k-points): 17 s (887 bands, 100 eV screening cutoff) and 77 s (956 bands, 105 eV screening cutoff) on 4 vCPUs.", "Our DFT code, G₀W₀@r²SCAN quasiparticle energies with their ground state (12 atoms, 4 k-points, 1,799 bands, 165 eV screening cutoff): 40 s on 16 vCPUs (AMD EPYC).", "Our DFT code, G₀W₀@r²SCAN quasiparticle energies with their ground state (12 atoms, 4 k-points, 3,471 bands, 260 eV screening cutoff): 4.1 min on 60 vCPUs (AMD EPYC).", "Our DFT code, r²SCAN+rVV10 single point with band energies, 2 runs (12 atoms, 48 k-points): 10 s (bands at 8 k-points) and 13 s (bands at 2 k-points) on 4 vCPUs (Intel Xeon)."]}}